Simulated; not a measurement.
{"formula": "Ca2Al3Ge", "space_group": "R-3m", "property": "optical response and colour of a metal", "method": {"name": "r²SCAN", "program": "dft", "known_error": "In our tests on 21 metals, its reflectance near 633 nm missed the measured one by 4 percentage points in the median, but by 19 to 28 in copper, TiN and AuAl₂, and in an earlier test by 38 in VN."}, "notes": ["The spectrum is that of independent particles, without local fields or spin–orbit coupling. The free electrons' damping isn't calculated, but taken as 0.1 eV. The transitions between bands are smeared by 0.1 eV, and their lifetimes, which would smooth peaks and dips, are left out.", "A reflectance is a flat surface's at normal incidence, and the colour is that of its mirror reflection in daylight. They and ε are means over polarisations. The film is free-standing and has that mean ε, and the sunlight is AM1.5G. The sphere is far smaller than the wavelength, and a value for a range is a mean over photon energy. The dip is the lowest clear local minimum from 390 to 750 nm, and its place is only rough.", "The lowest plasmon is taken as the first energy at which ε₁ rises through zero with an ε₂ under 2, or under 5 if that zero is sharp. The strongest peak of energy loss can lie far higher. Over 8 eV ε₁ often grazes zero, so the plasmon can be many eV wide, and another zero could have counted. Its energy hasn't been tested against measurement."], "values": {"unscreened_plasma_energy_of_free_electrons_eV": 4.91, "least_unscreened_plasma_energy_over_polarisations_eV": 4.7, "polarisation_of_plasmon_and_onset": "none, as they are those of the mean ε", "lowest_plasmon_eV": 13.79, "interband_onset_eV": null, "reflectance_percent": {"450 nm": 54, "550 nm": 59, "633 nm": 63, "650 nm": 65}, "permittivity_at_633_nm": {"ε1": -9.1, "ε2": 20}, "dip_in_reflectance": {"wavelength_nm": 460, "reflectance_percent": 54}, "interband_ε2": {"0.5 eV": 44, "0.75 eV": 45, "1 eV": 33, "1.25 eV": 37, "1.5 eV": 37, "2 eV": 19, "3 eV": 16, "5 eV": 5.8}, "plasmonic_quality_−ε1/ε2_at_633_nm": 0.45, "colour_CIELAB": {"L*": 81, "a*": 1, "b*": 4, "C*": 4}, "sunlight_absorbed_by_an_opaque_piece_percent": 36, "daylight_through_a_10_nm_film_percent": 23, "width_of_hyperbolic_range_eV": 0.0, "absorption_of_a_small_sphere_in_water_um2_per_um3": {"400 to 700 nm": 15, "700 to 1350 nm": 4.2}, "mean_interband_ε2_from_800_to_2500_nm": 39}, "structure": {"cell": {"a": 5.512, "c": 14.13}, "sites": [["Ca", "6c", 0, 0, 0.3761], ["Al", "9d", 0.5, 0, 0.5], ["Ge", "3a", 0, 0, 0]], "relaxed_in": "r²SCAN", "starting_structure": "a calculated one from the Alexandria database"}, "ground_state": {"method": "r²SCAN", "program": "dft", "energy_above_hull_meV_per_atom": 53, "magnetic_order": "none"}, "notes_on_the_results": {"notes": ["The free electrons' plasma energy is 4.91 eV (5.0 across c and 4.7 along c). The mean ε₁ first rises through zero at 1.13 eV, but with an ε₂ of 34 that is too damped to count as a plasmon. The lowest zero that is sharp, or has little loss, is the plasmon at 13.79 eV.", "Up to 8 eV, the mean ε₂ of the transitions between bands has a local peak of 39 at 1.4 eV. It is already over 1 at 0.3 eV, the lowest energy that is looked at, so no onset is given. A clear window, in which it stays under 1 just above the plasmon, is looked for only where the plasmon lies under 5 eV.", "At 633 nm, depending on the polarisation, it reflects 61% across c and 68% along c, a contrast of 7 points.", "The absorption of a small sphere of it in water has no strong, clear peak between 0.5 and 5 eV, but rises to 75 μm² per μm³ by 5 eV. The sphere's plasmon needs ε₁ near −3.5 and a small ε₂.", "From 1.06 eV to 1.36 eV, ε₁ is negative for one polarisation and positive for another, and that is the widest of several such stretches. But to count as hyperbolic it has to be larger in size than ε₂ in both, and no such range is 0.05 eV wide. Within that stretch it comes nearest at 1.12 eV, where ε is −3.7 + 29i across c and 5.2 + 41i along c."]}, "run_times": {"this_property": ["r²SCAN single point with independent-particle optics (6 atoms, 8×8×8 k-mesh, 69 bands, k·p interpolation between the k-points): 50 s on 4 vCPUs (AMD EPYC)."]}}